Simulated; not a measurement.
{"formula": "BaSrZnO3", "space_group": "Cmcm", "property": "spin–orbit splittings at the band edges", "method": {"name": "r²SCAN with spin–orbit coupling", "program": "dft", "known_error": "In our tests on 11 semiconductors with no atom heavier than tellurium, r²SCAN's split-off energies were typically 5% under the measured ones (in Carrier and Wei, arXiv:cond-mat/0403409), while its gaps are usually too narrow, and its spin splittings have had only one test against measurement (Sakano et al., arXiv:1205.3005)."}, "notes": ["The bands, and so the gap, were made self-consistent with spin–orbit coupling, with no atom moved.", "The crystal has an inversion, which with time reversal keeps every level twofold, so no band's spins are split.", "The remaining notes are on the crystal's structure and ground state.", "The gap in r²SCAN is typically 20 to 30% too narrow, by our tests."], "values": {"r²SCAN_gap_without_the_coupling_eV": 2.81, "r²SCAN_gap_with_the_coupling_eV": 2.81, "valence_top_at": "Γ", "conduction_bottom_at": "Γ", "valence_spin_splitting_meV": 0, "valence_spin_splitting_coefficient_α_eV_Å": 0, "conduction_spin_splitting_meV": 0, "conduction_spin_splitting_coefficient_α_eV_Å": 0}, "structure": {"cell": {"a": 3.561, "b": 11.847, "c": 10.128}, "sites": [["Ba", "4c", 0, 0.242, 0.25], ["Sr", "4a", 0, 0, 0], ["Zn", "4c", 0, 0.517, 0.25], ["O", "4c", 0, 0.9285, 0.25], ["O", "8f", 0, 0.3805, 0.6009]], "relaxed_in": "r²SCAN", "starting_structure": "a calculated one from the Alexandria database"}, "ground_state": {"method": "r²SCAN", "program": "dft", "energy_above_hull_meV_per_atom": 88, "magnetic_order": "none"}, "notes_on_the_results": {"notes": ["Without the coupling, neither edge is a threefold level that lies clear of the other bands, so no split-off energy is given."]}, "run_times": {"this_property": ["r²SCAN+SOC single point with band energies (12 atoms, 81 k-points, with a search for the band edges over many further k-points): 13 s on 16 vCPUs (AMD EPYC)."]}}